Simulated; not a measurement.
{"formula": "TiNi3", "space_group": "P6_3/mmc", "property": "relaxed structure and ground state", "method": {"name": "PBE0", "program": "dft", "in_general": "The crystal is relaxed with density functional theory in a plane-wave PAW code, using PBE0, a hybrid functional with a quarter of exact exchange, with spin. DFT starts from a learned potential's guess (PET-MAD or PET-OMat) where that lies near the starting structure, and from the starting structure too where the guess goes far. A few collinear magnetic orders are tried wherever a moment survives, and the relaxation keeps the starting symmetry unless such an order lowers it. All this is at 0 K, for perfectly ordered crystals, without zero-point energy, spin–orbit coupling, a Hubbard U or long-range dispersion forces. Here r²SCAN relaxes each crystal first and searches its magnetic orders. PBE0 then relaxes it again on a coarser k-mesh, and its energy is corrected to the usual mesh by the change that r²SCAN shows between the two. In HSE06, where we tested it, that leaves an error of about 2 meV per atom in an insulator, and up to 20 in a metal. Where both functionals give a crystal no moments and a gap of over 0.15 eV, and r²SCAN shows that the coarser mesh displaces its structure, that is corrected in the same way.", "caveats": ["Elemental Ni's magnetic order and energy are in doubt, since its d orbitals have several states. In our tests in HSE06, a ferromagnet of lower symmetry lay 0.05 eV per atom below the cubic one that was compared."]}, "notes": ["PBE0 began from r²SCAN's result, and ran on a coarser k-mesh. Its energy is corrected to the usual mesh by the change that r²SCAN shows between the two, which in a metal leaves it uncertain by 5 to 20 meV per atom.", "Elemental Ni's magnetic order and energy are in doubt, since its d orbitals have several states. In our tests in HSE06, a ferromagnet of lower symmetry lay 0.05 eV per atom below the cubic one that was compared."], "values": {"volume_Å3_per_atom": 11.31, "density_g_per_cm3": 8.22, "band_gap_eV": 0.0, "magnetic_order": "none"}, "structure": {"cell": {"a": 5.035, "c": 8.241}, "sites": [["Ti", "2a", 0, 0, 0], ["Ti", "2c", "1/3", "2/3", 0.25], ["Ni", "6g", 0.5, 0, 0], ["Ni", "6h", 0.8287, 0.6574, 0.25]], "relaxed_in": "PBE0", "starting_structure": "a measured one from the Crystallography Open Database", "before_relaxation": {"space_group": "P6_3/mmc", "cell": {"a": 5.096, "c": 8.304}, "sites": [["Ti", "2a", 0, 0, 0], ["Ti", "2c", "1/3", "2/3", 0.25], ["Ni", "6g", 0.5, 0, 0], ["Ni", "6h", 0.8334, 0.6668, 0.25]]}}, "measured": ["Measured at an unlisted temperature: a = 5.096 Å and c = 8.304 Å (Zeitschrift für Kristallographie 101, 78, 1939; COD 1010452). Cells that old were often given in kX units, and so may be 0.2% too short. The relaxed volume is 3.1% smaller. In the measured cell, the relaxed fractional coordinates put every atom within 0.05 Å of its measured place."], "notes_on_the_results": {"notes": ["Relaxed TiNi₃: space group P6_3/mmc, 16 atoms in the primitive cell, 11.31 Å³ per atom, 8.22 g/cm³", "Neighbours: Ti1 has 12 Ni (6 at 2.52 and 6 at 2.55 Å) [cuboctahedron]. Ti2 has 12 Ni at 2.52 Å [anticuboctahedron]. Ni1 has 8 Ni (4 at 2.51 and 4 at 2.52 Å) and 4 Ti at 2.52 Å [cuboctahedron]. Ni2 has 8 Ni (2 at 2.45, 4 at 2.51 and 2 at 2.59 Å) and 4 Ti (2 at 2.52 and 2 at 2.55 Å) [anticuboctahedron]. The shortest Ti–Ti distance is 3.56 Å.", "Formation energy: −0.424 eV per atom, from ω-Ti (space group P6/mmm; PBE0 puts this form 12 meV per atom lower than hcp Ti) and fcc Ni (space group Fm-3m, antiferromagnetic in the lowest state that our search found in PBE0, unlike the real metal).", "Magnetism: no moments. No lower state with moments came from a search in r²SCAN, or from a start with high spins in PBE0.", "r²SCAN had relaxed the crystal to 11.38 Å³ per atom.", "Band gap (PBE0): none, so it is a metal."]}, "run_times": {"this_calculation": ["r²SCAN single point, 7 runs (16 atoms): from 9 s (245 k-points, light settings) to 53 s (600 k-points) on 4 vCPUs, summing to 2.5 min.", "r²SCAN relaxation (16 atoms, 320 k-points, 5 steps): 9 s on 16 vCPUs (Intel Xeon).", "PBE0 single point (16 atoms, 75 k-points): 3.3 min on 16 vCPUs (Intel Xeon).", "PBE0 single point, 2 runs (16 atoms, 75 k-points, spin-polarised): 83 s to 2.5 min each on 32 vCPUs.", "PBE0 relaxation (16 atoms, 75 k-points, 4 steps): 12 min on 16 vCPUs (Intel Xeon).", "Together these used 6.4 vCPU-hours."]}}